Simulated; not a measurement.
{"formula": "W5Sb4", "space_group": "I4/m", "property": "electric field gradients and quadrupole couplings", "method": {"name": "r²SCAN", "program": "dft", "known_error": "In our tests on 74 crystals, 83 quadrupole couplings of various elements lay typically 10% from the measured ones, and within 25% four times in five, though small ones can be far off."}, "notes": ["The gradients are for atoms at rest. Vzz is the tensor's principal value of largest size. A coupling is the size of eQVzz/h, for the isotope's tabulated quadrupole moment Q (Stone, IAEA, INDC(NDS)-0833, 2021). A site's number counts its element's sites in the structure's order.", "Spin–orbit coupling is left out, which can move the gradients at and beside W and Sb. In our tests it moved some heavy elements' by next to nothing, and Bi's in Bi₂Se₃ by over half.", "We haven't compared a gradient at W1 and W2 with measurement, so the known error doesn't cover it."], "caution": "Some of these results are doubtful; see the notes after them.", "structure": {"cell": {"a": 10.124, "c": 3.504}, "sites": [["W", "2a", 0, 0, 0], ["W", "8h", 0.3123, 0.3898, 0], ["Sb", "8h", 0.0644, 0.292, 0]], "relaxed_in": "r²SCAN", "starting_structure": "a guess, made by putting other elements into a known structure and scaling its cell"}, "values": {"sites": {"W1": {"Vzz_1e21_V_per_m2": -8.43, "asymmetry": 0.0}, "W2": {"Vzz_1e21_V_per_m2": -11.7, "asymmetry": 0.72}, "Sb": {"Vzz_1e21_V_per_m2": -18.8, "asymmetry": 0.76, "Vzz_axis": "at right angles to c (towards a neighbouring W)", "isotope": "121Sb", "quadrupole_coupling_size_MHz": 246, "highest_NQR_line_MHz": 67.8}}}, "ground_state": {"method": "r²SCAN", "program": "dft", "energy_above_hull_meV_per_atom": 382, "magnetic_order": "none"}, "notes_on_the_results": {"notes": ["By Löwdin's projections, Sb's p orbital along the axis of Vzz holds 1.23 electrons, and the two across it 1.08 each on average. These counts move charge from anions to cations, so they compare only between sites with like neighbours, and to about 0.03 electron. In our tests an imbalance of under 0.2 electron followed the gradient poorly.", "At W1 and W2, a coarser mesh of k-points may change the gradient by up to a quarter, or by 0.04 × 10²¹ V/m² where it is small.", "The remaining notes are on the crystal's structure and ground state.", "Started from a learned potential's guess instead, DFT relaxes the crystal into another form, with space group I4/m and 21.52 Å³ per atom, which is 45 meV per atom lower, and which the energy above the hull doesn't count."]}, "run_times": {"this_property": ["r²SCAN single point with electric field gradients, 2 runs (9 atoms): 16 s (1,029 k-points) and 31 s (2,160 k-points) on 16 vCPUs (Intel Xeon).", "r²SCAN single point (9 atoms, 648 k-points): 50 s on 4 vCPUs (Intel Xeon).", "Together these used 16 vCPU-minutes."]}}